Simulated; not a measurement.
{"formula": "Ba2SrMoO6", "space_group": "I4/m", "property": "refractive index and optical absorption", "method": {"name": "r²SCAN by independent particles, moved to HSE06's gap, without excitons, local fields, phonons or spin–orbit coupling", "program": "dft", "known_error": "In our tests on 54 crystals with direct gaps over 1.2 eV, it missed the refractive index measured below the gap by 3% on average, while Abbe numbers were about a quarter too high, and absorption near the edge was often only half the measured."}, "notes": ["The onsets share the error of HSE06's gap. In our tests on 25 oxides of early transition metals to which it gave 2 to 4 eV, HSE06 missed the measured gap, mostly an edge of absorption, by 0.4 eV on average, and was usually too wide.", "Coordinates of k are in the reciprocal axes of the conventional cell.", "The remaining notes are on the crystal's structure and ground state.", "The gap in r²SCAN is typically 20 to 30% too narrow, by our tests."], "structure": {"cell": {"a": 6.016, "c": 8.695}, "sites": [["Ba", "4d", 0, 0.5, 0.25], ["Sr", "2a", 0, 0, 0], ["Mo", "2b", 0, 0, 0.5], ["O", "4e", 0, 0, 0.2779], ["O", "8h", 0.2266, 0.3344, 0]], "relaxed_in": "r²SCAN", "starting_structure": "a calculated one from the Open Quantum Materials Database"}, "values": {"refractive_index_at_long_wavelengths": 2.12, "electronic_permittivity": 4.48, "refractive_index_at_589_nm": 2.19, "refractive_index_at_589_nm_by_polarisation": {"across c": 2.19, "along c": 2.2}, "birefringence_at_long_wavelengths": 0.01, "birefringence_at_589_nm": 0.008, "abbe_number": 19, "onset_of_direct_absorption_at_1_per_μm_eV": 3.93, "onset_above_band_gap_eV": 0.31, "onset_of_direct_absorption_at_10_per_μm_eV": 4.14, "direct_absorption_at_589_nm_per_μm": 0, "efficiency_of_an_ideal_solar_cell_0.5_μm_thick_by_direct_absorption_percent": 0.2}, "ground_state": {"method": "r²SCAN", "program": "dft", "energy_above_hull_meV_per_atom": 0, "magnetic_order": "none"}, "notes_on_the_results": {"notes": ["Every transition is moved up by 0.96 eV, which makes the least direct gap 3.67 eV, as in HSE06. The band gap in HSE06 is 3.62 eV, and without phonons nothing is absorbed between the two.", "The transition across r²SCAN's least direct gap, at the zone-boundary point k = (0.5, 0.5, 0), is forbidden or nearly so: its Kane energy 2|p|²/m is under 0.01 eV. The first transition at that point whose mean Kane energy is 1 eV or more lies 1.86 eV higher.", "The polarisations' onsets lie close together: their spread, from where one reaches 1 per μm to where all do, is 0.03 eV.", "Up to 11 eV, the mean ε₂, smoothed, has peaks of 8.6 at 5.1 eV, 7.4 at 8.4 eV and 5.4 at 9.8 eV."]}, "run_times": {"this_property": ["HSE06 single point with band energies (10 atoms, 4×4×4 k-mesh, bands at 2 k-points): 16 s on 16 vCPUs (AMD EPYC).", "r²SCAN single point with independent-particle optics, 2 runs (10 atoms, 5×5×5 k-mesh): 9 s (1 k-point for the optics, 37 empty bands) and 2.3 min (53 empty bands) on 4 vCPUs (AMD EPYC).", "Together these used 14 vCPU-minutes."]}}